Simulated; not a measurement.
{"formula": "Ba2SnS5", "space_group": "P2_1/c", "property": "refractive index and optical absorption", "method": {"name": "r²SCAN+rVV10 by independent particles, moved to HSE06's gap, without excitons, local fields, phonons or spin–orbit coupling", "program": "dft", "known_error": "In our tests on 54 crystals with direct gaps over 1.2 eV, it missed the refractive index measured below the gap by 3% on average, while Abbe numbers were about a quarter too high, and absorption near the edge was often only half the measured."}, "notes": ["Local fields, which are strong in a molecule or a molecular ion, would lower the index most along its bonds, and can halve the birefringence.", "The onsets share the error of HSE06's gap. In our tests on 150 semiconductors to which it gave 1 to 4 eV, HSE06 missed the measured gap by 0.3 eV on average, and was up to about 1 eV too narrow in ionic ones.", "Coordinates of k are in the reciprocal axes of the conventional cell.", "The remaining notes are on the crystal's structure and ground state.", "The gap in r²SCAN+rVV10 is typically 20 to 30% too narrow, by our tests."], "values": {"refractive_index_at_long_wavelengths": 2.31, "electronic_permittivity": 5.34, "refractive_index_at_589_nm": 2.43, "refractive_index_at_589_nm_by_polarisation": {"along c": 2.38, "along b": 2.41, "perpendicular to the bc plane": 2.51}, "birefringence_at_long_wavelengths": 0.105, "birefringence_at_589_nm": 0.13, "abbe_number": 14, "onset_of_direct_absorption_at_1_per_μm_eV": 3.12, "onset_above_band_gap_eV": 0.12, "onset_of_direct_absorption_at_10_per_μm_eV": 3.61, "direct_absorption_at_589_nm_per_μm": 0, "efficiency_of_an_ideal_solar_cell_0.5_μm_thick_by_direct_absorption_percent": 3.3}, "structure": {"cell": {"a": 9.061, "b": 8.455, "c": 12.246, "beta": 113.5}, "sites": [["Ba", "4e", 0.0344, 0.1331, 0.348], ["Ba", "4e", 0.4155, 0.136, 0.1744], ["Sn", "4e", 0.3398, 0.7082, 0.985], ["S", "4e", 0.0506, 0.2502, 0.1018], ["S", "4e", 0.133, 0.5802, 0.4405], ["S", "4e", 0.2694, 0.627, 0.784], ["S", "4e", 0.2838, 0.5107, 0.101], ["S", "4e", 0.4038, 0.1765, 0.9047]], "relaxed_in": "r²SCAN+rVV10", "starting_structure": "a guess, made by putting other elements into another crystal's structure, and relaxing or resizing it with learned potentials"}, "ground_state": {"method": "r²SCAN+rVV10", "program": "dft", "energy_above_hull_meV_per_atom": 0, "magnetic_order": "none"}, "notes_on_the_results": {"notes": ["Every transition is moved up by 0.72 eV, which makes the least direct gap 3.05 eV, as in HSE06. The band gap in HSE06 is 3.00 eV, and without phonons nothing is absorbed between the two.", "The transition across r²SCAN+rVV10's least direct gap, at a point near k = (0.42, 0, −0.26), is weak: its Kane energy 2|p|²/m is 0.06 eV, as a mean over polarisations. The first transition at that point whose mean Kane energy is 1 eV or more lies 1.13 eV higher.", "The polarisations' onsets lie close together: their spread, from where one reaches 1 per μm to where all do, is 0.05 eV.", "Up to 10 eV, the mean ε₂, smoothed, has a peak of 8.3 at 7.3 eV.", "Sunlight (AM1.5G) offers 1.9 mA/cm² above the band gap of 3.00 eV, of which a film 500 nm thick on a mirror, with no reflection at its front, absorbs 1.4. With only the radiative loss of a perfect absorber with that gap, a film's efficiency would be 3.3%."]}, "run_times": {"this_property": ["HSE06 single point with band energies (32 atoms, 12 k-points, bands at 9 k-points): 54 s on 32 vCPUs (AMD EPYC).", "r²SCAN+rVV10 single point with independent-particle optics, 2 runs (32 atoms, 24 k-points): 25 s (1 k-point for the optics, 97 empty bands) and 18 min (194 empty bands) on 16 vCPUs (AMD EPYC).", "Together these used 5.5 vCPU-hours."]}}